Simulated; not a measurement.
{"formula": "TbCu4Au", "space_group": "F-43m", "property": "surface energy and work function", "of": {"face": "(1 0 0)", "terminations": ["half a plane of Cu, with Au at 0.89 Å beneath it as cut", "half a plane of Cu, with Tb at 0.88 Å beneath it as cut"]}, "method": {"name": "r²SCAN on a slab", "program": "our DFT code", "known_error": "In our r²SCAN tests, work functions were 0.2 eV too low on average and up to 0.7 (37 faces of 16 crystals), and five elements' mean surface energies within 21% of measurement; compounds' are untested."}, "notes": ["The surface stress is rough: in our test on one face of a metal, it went from 0.8 to 1.9 N/m with the mesh and the thickness.", "The cut leaves half of one plane on each side, and a face that ends in a whole plane can have very different values.", "The cut breaks 20.0 Cu–Au (2.93 Å), 20.0 Tb–Cu (2.93 Å), 16.0 Cu–Cu (2.48 to 2.52 Å) and 8.0 Tb–Au (3.06 Å) bonds per nm², for the two new faces together.", "The slab's two sides differ, so its energy and stress are their means, and any pair of numbers is in the order of the terminations.", "The slab is bare and stoichiometric. A learned potential (PET-OMat) chose its cut and starting positions, from which r²SCAN relaxed it, with its middle held. A reconstruction may have been missed, and no other thickness was tried.", "The values leave out spin–orbit coupling.", "The remaining notes are on the crystal's structure and ground state.", "Tb is calculated as trivalent, with its 4f electrons held in the core, so their moment and levels are left out. Its PAW file is pslibrary's, regenerated with an added f projector that was set by agreement with VASP.", "The ground state's values with spin–orbit coupling are our DFT code's without it, plus the changes that VASP finds in r²SCAN, since our DFT code can't add it with our PAW files that hold 4f electrons in the core."], "values": {"mean_surface_energy_J_per_m2": 1.57, "work_function_eV": [4.3, 3.66], "mean_tensile_surface_stress_averaged_over_directions_N_per_m": 1.2, "outer_atoms_move_out_from_slab_middle_A": [{"Cu": -0.15}, {"Cu": -0.12}]}, "structure": {"cell": {"a": 7.065}, "sites": [["Tb", "4a", 0, 0, 0], ["Cu", "16e", 0.624, 0.624, 0.624], ["Au", "4c", 0.25, 0.25, 0.25]], "relaxed_in": "r²SCAN", "starting_structure": "a calculated one from the Materials Project", "slab": {"atoms": 48, "thickness_A": 14.1, "surface_cell": {"a": 5.0, "b": 9.99, "gamma": 90.0}}}, "ground_state": {"method": "r²SCAN", "program": "our DFT code", "energy_above_hull_meV_per_atom": 0, "magnetic_order_without_4f_moments": "none"}, "notes_on_the_results": {"notes": ["Another cut of this face gives 1.63 J/m², as the mean of its two sides.", "Another cut of this face gives 1.54 J/m²."]}, "run_times": {"this_property": ["The learned potential PET-OMat, first guess at the structure, which DFT may not use (6 atoms): 9 s on 4 vCPUs (AMD EPYC).", "The learned potential PET-OMat, screening and relaxations of candidate slabs, 3 runs (at most 112 atoms): from 52 s (1 face) to 3.9 min (7 faces) on 16 vCPUs, summing to 5.8 min.", "Our DFT code, r²SCAN relaxation in a fixed cell, 7 runs (cell with vacuum): from 27 s (24 atoms, 64 k-points, 4 steps) to 1.9 min (48 atoms, 32 k-points, 4 steps) on 16 vCPUs (AMD EPYC), summing to 6.7 min.", "Our DFT code, r²SCAN single point, 9 runs: from 31 s (24 atoms, 121 k-points, cell with vacuum) to 92 s (48 atoms, 66 k-points, cell with vacuum) on 16 vCPUs (AMD EPYC), summing to 8.9 min.", "Our DFT code, r²SCAN single point, 3 runs (6 atoms): from 75 s (1,936 k-points) to 3.1 min (2,288 k-points) on 4 vCPUs (AMD EPYC), summing to 6.0 min.", "Together these used 6.1 vCPU-hours.", "These runs were for 7 cuts of its faces together."]}}